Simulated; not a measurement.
{"formula": "Ba2MgMoO6", "space_group": "Fm-3m", "property": "refractive index and optical absorption", "method": {"name": "r²SCAN by independent particles, moved to HSE06's gap, without excitons, local fields, phonons or spin–orbit coupling", "program": "dft", "known_error": "In our tests on 54 crystals with direct gaps over 1.2 eV, it missed the refractive index measured below the gap by 3% on average, while Abbe numbers were about a quarter too high, and absorption near the edge was often only half the measured."}, "notes": ["The onsets share the error of HSE06's gap. In our tests on 25 oxides of early transition metals to which it gave 2 to 4 eV, HSE06 missed the measured gap, mostly an edge of absorption, by 0.4 eV on average, and was usually too wide.", "The remaining notes are on the crystal's structure and ground state.", "The gap in r²SCAN is typically 20 to 30% too narrow, by our tests."], "structure": {"cell": {"a": 8.098}, "sites": [["Ba", "8c", 0.25, 0.25, 0.25], ["Mg", "4a", 0, 0, 0], ["Mo", "4b", 0.5, 0.5, 0.5], ["O", "24e", 0.2618, 0, 0]], "relaxed_in": "r²SCAN", "starting_structure": "a calculated one from the Materials Cloud three-dimensional crystals database, as copied in the data set Massive Atomic Diversity"}, "values": {"refractive_index_at_long_wavelengths": 2.2, "electronic_permittivity": 4.82, "refractive_index_at_589_nm": 2.29, "abbe_number": 17, "onset_of_direct_absorption_at_1_per_μm_eV": 3.78, "onset_above_band_gap_eV": 0.32, "onset_of_direct_absorption_at_10_per_μm_eV": 4.1, "direct_absorption_at_589_nm_per_μm": 0, "efficiency_of_an_ideal_solar_cell_0.5_μm_thick_by_direct_absorption_percent": 0.5}, "ground_state": {"method": "r²SCAN", "program": "dft", "energy_above_hull_meV_per_atom": 0, "magnetic_order": "none"}, "notes_on_the_results": {"notes": ["Every transition is moved up by 0.96 eV, which makes the least direct gap 3.51 eV, as in HSE06. The band gap in HSE06 is 3.46 eV, and without phonons nothing is absorbed between the two.", "The transition across r²SCAN's least direct gap, at X, is forbidden or nearly so: its Kane energy 2|p|²/m is under 0.01 eV. The first transition at that point whose mean Kane energy is 1 eV or more lies 0.74 eV higher.", "Up to 11 eV, the mean ε₂, smoothed, has peaks of 8.6 at 5.1 eV and 7.4 at 10.0 eV."]}, "run_times": {"this_property": ["HSE06 single point (10 atoms, 4×4×4 k-mesh): 7 s on 16 vCPUs (AMD EPYC).", "r²SCAN single point with independent-particle optics, 2 runs (10 atoms, 5×5×5 k-mesh): 7 s (1 k-point for the optics, 32 empty bands) and 1.7 min (45 empty bands) on 4 vCPUs (Intel Xeon).", "Together these used 9.3 vCPU-minutes."]}}